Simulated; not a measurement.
{"formula": "K2VO(P2O7)", "space_group": "P4bm", "property": "piezoelectric response", "method": {"name": "r²SCAN+U (U = 1 eV on V), from the Berry phases and stresses of strained cells, the Born charges and the vibrations at Γ, at 0 K, with those charges from Berry phases, and with the electronic permittivity in HSE06, in its magnetic order", "program": "dft", "known_error": "In our tests of r²SCAN on three crystals like wurtzite, d₃₃ was 2 to 20% from the measured one, and a soft crystal's coefficients, or those whose electrons' and atoms' parts largely cancel, can be much further off; none of those tests was on a magnet."}, "notes": ["Perturbation theory here doesn't take r²SCAN with spin, so the electronic permittivity, on which k² and g rest in part, is HSE06's. In our tests HSE06's electronic permittivity was 5% below the measured one in MnO, and 7 to 25% below PBEsol+U's in four oxides.", "The coefficients are the independent ones of one domain, in Voigt's notation, with x along a and y in the plane of a and b. e is for a held strain, and d for a free crystal. Both change sign in the inverted crystal.", "The remaining notes are on the crystal's structure and ground state.", "r²SCAN+U can choose the wrong magnetic order, or give one to a crystal that really has none.", "A U can give moments to a compound with one d electron that really has none, as it does the metal SrVO₃, and VO₂, whose ions really pair."], "values": {"largest_longitudinal_e_C_per_m2": 0.25, "largest_longitudinal_d_pC_per_N": 6.3, "largest_shear_d_pC_per_N": 12.1, "size_of_hydrostatic_d_pC_per_N": 4.5, "largest_longitudinal_g_mV_m_per_N": 137, "largest_thickness_coupling_k2_percent": 3.0, "largest_shear_thickness_coupling_k2_percent": 4.4, "largest_clamped_film_e31f_C_per_m2": 0.14, "largest_harvesting_figure_GPa": 0.44, "e_C_per_m2": {"e15": 0.23, "e31": -0.01, "e33": 0.24}, "d_pC_per_N": {"d15": 12.1, "d31": -0.6, "d33": 5.7}, "elastic_constants_GPa": {"C11": 174, "C12": 67.6, "C13": 22.9, "C33": 46.8, "C44": 19.0, "C66": 62.3}}, "structure": {"cell": {"a": 8.323, "c": 5.365}, "sites": [["K", "4c", 0.1716, 0.6716, 0], ["V", "2a", 0, 0, 0.473], ["P", "4c", 0.3717, 0.8717, 0.4839], ["O", "2a", 0, 0, 0.7693], ["O", "2b", 0.5, 0, 0.3721], ["O", "4c", 0.3738, 0.8738, 0.7611], ["O", "8d", 0.0757, 0.2138, 0.3619]], "relaxed_in": "r²SCAN+U (U = 1 eV on V)", "starting_structure": "a measured one from the Crystallography Open Database"}, "ground_state": {"method": "r²SCAN+U", "program": "dft", "energy_above_hull_meV_per_atom": 2, "magnetic_order": "antiferromagnetic"}, "notes_on_the_results": {"notes": ["The longitudinal e is largest in size along any direction 32° from c, at +0.25 C/m². Of that, +0.07 comes from the electrons with the atoms held, and +0.18 from the atoms' shifts, to which the vibration at 1226 cm⁻¹ (57% O and 43% P, by kinetic energy) gives +0.26.", "A plate's most nearly longitudinal thickness vibration has a coupling k² of up to 3.0%, with the plate's normal along c. Along it, the static permittivity with the cell held is 4.5, and the stiffness against stretching is 47 GPa. A shear thickness vibration's k² is up to 4.4%, with the normal along any direction normal to c. Its motion is along (x, y, z) = (0.00, 0.00, 1.00) if the normal lies along x, with an e of 0.23 C/m² in size and a stiffness at zero field of 19.0 GPa. The static permittivity along that normal is 6.9.", "In a film that its substrate holds in the plane, the transverse coefficient e₃₁,f, which is the charge on its faces for a stretch in the plane, is up to 0.14 C/m² in size, with the film's normal along (x, y, z) = (0.54, 0.00, 0.84). With that normal, e₃₁,f is −0.14 C/m² for a stretch along (x, y, z) = (0.84, 0.00, −0.54), against −0.12 for one across that. Of the −0.14, −0.32 comes from the electrons with the atoms held, and +0.18 from the atoms' shifts, to which the vibration at 1040 cm⁻¹ (61% O and 39% P, by kinetic energy) gives +0.18. The harvesting figure e₃₁,f²/ε is up to 0.44 GPa, with the normal along (x, y, z) = (0.39, 0.00, 0.92), where the film's relative permittivity is 5.0.", "In size, the largest longitudinal d is 6.3 pC/N, along any direction 36° from c. The largest voltage coefficient g of a plate with electrodes on its faces, which is d over the free crystal's permittivity, both along its normal, is 137 mV m/N, along c. The largest shear coefficient of any cut is 12.1 pC/N in size, with the field along any direction normal to c, and the shear in a plane that contains the field. The hydrostatic coefficient, which is the polarisation that an equal pressure on all sides gives, is 4.5 pC/N in size. For a field along the polar axis, in whichever sense gives the larger result, the least of the three principal strain coefficients is −0.6 pC/N. That is no further from zero than its error of 0.8 pC/N, so its sign isn't settled.", "For comparison, the crystal was relaxed again and calculated wholly in PBEsol, with a U of 2.4 eV on V. Its volume there is 0.5% larger. Its gap on the k-mesh is then 2.53 eV. That gives a largest longitudinal e of 0.25 C/m² and d of 7.5 pC/N. That relaxation, and any run in PBEsol with phonons or Berry phases, count in this record's times, but not in its values."]}, "run_times": {"this_property": ["r²SCAN+U finite-difference Γ-point phonons with their ground state (26 atoms, 54 k-points, spin-polarised): 5.7 min on 16 vCPUs (AMD EPYC).", "r²SCAN+U single point with Berry-phase polarisation, 33 runs (26 atoms, spin-polarised): from 12 s to 1.7 min (both of those: 96 k-points) on 16 vCPUs, summing to 29 min.", "HSE06 single point (26 atoms, 16 k-points, spin-polarised): 4.1 min on 16 vCPUs (Intel Xeon).", "HSE06 DFPT permittivity and Born charges with their ground state (26 atoms, 16 k-points, further k-points of its own for the field's response, spin-polarised): 6.8 min on 32 vCPUs (Intel Xeon).", "PBEsol+U single point, 2 runs (26 atoms, 24 k-points, spin-polarised): 18 s each on 4 vCPUs (AMD EPYC).", "PBEsol+U single point (26 atoms, 175 k-points, spin-polarised): 24 s on 16 vCPUs (AMD EPYC).", "PBEsol+U search for the lowest filling of the orbitals (26 atoms, 8 k-points, spin-polarised, light settings): 12 s on 4 vCPUs (AMD EPYC).", "PBEsol+U relaxation (26 atoms, 24 k-points, spin-polarised, 7 steps): 25 s on 16 vCPUs (AMD EPYC).", "PBEsol+U single point with band energies, 2 runs (26 atoms, 175 k-points, spin-polarised): 26 s (bands at 12 k-points) and 37 s (bands at 43 k-points) on 16 vCPUs (AMD EPYC).", "PBEsol+U DFPT Γ-point phonons, permittivity and Born charges with their ground state (26 atoms, 54 k-points, further k-points of its own for the field's response, spin-polarised): 3.1 min on 16 vCPUs (Intel Xeon).", "PBEsol+U single point with Berry-phase polarisation, 3 runs (26 atoms, 45 k-points, spin-polarised): 36 to 56 s each on 4 vCPUs (Intel Xeon), summing to 2.4 min.", "PBEsol+U single point with Berry-phase polarisation, 2 runs (26 atoms, 45 k-points, spin-polarised): 26 to 27 s each on 16 vCPUs (Intel Xeon).", "Together these used 16 vCPU-hours."]}}